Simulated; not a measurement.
{"formula": "ZrIn3", "space_group": "I4/mmm", "property": "relaxed structure and formation energy", "method": {"name": "r²SCAN", "program": "dft", "known_error": "On alloys and other crystals with few anions or none in our tests, it missed measured formation enthalpies by 0.05 eV per atom and volumes by 1.5% on average."}, "notes": ["A learned potential took the relaxation's first steps, and DFT finished it. No distortion of lower symmetry was looked for, except any that an order of spins or orbitals brings, so the crystal may be unstable against one.", "The hull is built from a list of measured and predicted phases of these elements, in the same method. Most of those were relaxed by a learned potential and then loosely by DFT, which in a few left the potential's cell as it was.", "In our tests the cohesive energies of 22 transition metals missed by 0.4 eV per atom on average, and a compound carries its elements' errors in proportion.", "The states at the Fermi level are averaged over about 0.1 eV.", "A label such as In1 counts that element's sites, in the structure's order.", "The formation energy is relative to ω-Zr (lower in r²SCAN than its usual form) and tetragonal In.", "The relaxed crystal is itself among the listed phases, one from the Materials Project."], "structure": {"cell": {"a": 4.321, "c": 19.089}, "sites": [["Zr", "4e", 0, 0, 0.1191], ["In", "4c", 0, 0.5, 0], ["In", "4d", 0, 0.5, 0.25], ["In", "4e", 0, 0, 0.3764]], "relaxed_in": "r²SCAN", "before_relaxation": {"source": "a calculated one from the Materials Project", "space_group": "I4/mmm", "cell": {"a": 4.326, "c": 19.107}, "sites": [["Zr", "4e", 0, 0, 0.119], ["In", "4c", 0, 0.5, 0], ["In", "4d", 0, 0.5, 0.25], ["In", "4e", 0, 0, 0.3761]]}}, "values": {"formation_energy_eV_per_atom": -0.332, "energy_above_hull_meV_per_atom": 0, "cohesive_energy_eV_per_atom": 3.55, "band_gap_eV": 0.0, "states_at_fermi_level_per_eV_per_atom": 0.28, "unenhanced_sommerfeld_coefficient_mJ_per_K2_per_mol_of_atoms": 0.66, "density_g_per_cm3": 8.12, "volume_Å3_per_atom": 22.28, "magnetic_order": "none", "dimensions_of_bonding": 3, "is_polar": false, "nearest_neighbours_Å": {"In–In": 3.06, "Zr–In": 3.06}, "neighbours": {"Zr": "12 In (4 at 3.06, 4 at 3.14 and 4 at 3.30 Å) [cuboctahedron]", "In1": "8 In (4 at 3.06 and 4 at 3.20 Å) and 4 Zr at 3.14 Å [cuboctahedron]", "In2": "8 In (4 at 3.06 and 4 at 3.24 Å) and 4 Zr at 3.30 Å [cuboctahedron]", "In3": "4 Zr at 3.06 Å and 8 In (4 at 3.20 and 4 at 3.24 Å) [cuboctahedron]"}, "lowest_mixture_of_other_formulas": [{"formula": "Zr2In5", "space_group": "P4/mbm", "share_of_atoms": 0.75, "formation_energy_eV_per_atom": -0.363, "structure_is_by_analogy": true}, {"formula": "ZrIn6", "space_group": "P6_3/mmc", "share_of_atoms": 0.25, "formation_energy_eV_per_atom": -0.219, "structure_is_from": "our own calculations"}], "energy_above_that_mixture_meV_per_atom": -4}, "notes_on_the_results": {"notes": ["Another structure of this formula, one from the Materials Project in space group I4/mmm too, lies 3 meV per atom below the crystal, which counts as a tie, and has nearly the same volume.", "No moments survive from a start with parallel spins."]}, "run_times": {"relaxation_and_ground_state": ["r²SCAN single point, 4 runs (8 atoms): from 6 s (243 k-points, light settings) to 16 s (243 k-points, spin-polarised, light settings) on 4 vCPUs (AMD EPYC), summing to 49 s.", "r²SCAN relaxation (8 atoms, 243 k-points, 5 steps): 37 s on 4 vCPUs (AMD EPYC).", "r²SCAN relaxation (8 atoms, 512 k-points, 4 steps): 15 s on 16 vCPUs (AMD EPYC).", "r²SCAN single point with band energies (8 atoms, 243 k-points, bands at 127 k-points): 16 s on 4 vCPUs (AMD EPYC).", "Together these used 11 vCPU-minutes."]}}